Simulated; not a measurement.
{"formula": "Te3Se", "space_group": "Im-3m", "property": "orbital make-up of the electronic states", "method": {"name": "r²SCAN+rVV10, with Löwdin's projections of the states", "program": "our DFT code", "known_error": "In our tests on 61 crystals, our DFT code and VASP agreed within 0.05 eV on a centre and 1 point on a share nine times in ten, but another choice of orbitals often changes a share by 10 to 60% of itself, and typically moves a centre by 0.1 eV, or by 0.3 for an early metal's d and 0.7 for a metal's p."}, "notes": ["Our DFT code projects the states on free atoms' orbitals, made orthogonal by Löwdin's method, and our own script averages over energy, so counts and shares are approximate.", "A shell's centre is the mean energy of the middle 80% of its filled states, over all its element's atoms, and its marks are the means around their 10% and 90% points. Its count includes its share of the bonds, so a formally empty shell has one too.", "Energies are from the Fermi level, and states are counted down to −17 eV. A shell may have gaps between its marks, so its centre is a mean and needn't be a level. Weight in a distant band can pull a mark far out, and the centre too.", "Densities of states are of both spins, and are converged to about 5%, except beside narrow peaks and in dips. Those at the Fermi level are averaged over about 0.1 eV, so beside a steep edge they take in its tail.", "The rest of the states lies in shells that aren't named, such as most elements' outer s, or in no orbital, as between the atoms.", "These states are calculated without spin–orbit coupling, which would split Se 4p and Te 5p."], "values": {"filled_shells": {"Te 5s": {"electrons_per_atom": 1.9, "centre_eV": -11.64, "lower_mark_eV": -13.5, "upper_mark_eV": -6.6}, "Te 5p": {"electrons_per_atom": 3.9, "centre_eV": -3.51, "lower_mark_eV": -7.3, "upper_mark_eV": -0.7}, "Se 4p": {"electrons_per_atom": 4.3, "centre_eV": -3.47, "lower_mark_eV": -6.1, "upper_mark_eV": -1.0}}, "states_at_the_fermi_level_per_eV_per_atom": 0.53, "mean_states_per_eV_per_atom_in_ranges_from_the_fermi_level": {"−1.5 to 0 eV": 0.52, "−0.3 to 0 eV": 0.55, "0 to 0.3 eV": 0.55, "0 to 1.5 eV": 0.61}, "shares_at_the_fermi_level_percent": {"Te 5p": 71, "Se 4p": 22, "Te 5s": 4, "the rest": 3}, "states_at_the_fermi_level_per_eV_per_atom_of_its_element": {"Te 5s": 0.029, "Te 5p": 0.5, "Se 4p": 0.46}}, "structure": {"cell": {"a": 6.169}, "sites": [["Te", "6b", 0, 0.5, 0.5], ["Se", "2a", 0, 0, 0]], "relaxed_in": "r²SCAN+rVV10", "starting_structure": "a calculated one from the Alexandria database"}, "ground_state": {"method": "r²SCAN+rVV10", "program": "our DFT code", "energy_above_hull_meV_per_atom": 122, "magnetic_order": "none"}, "notes_on_the_results": {"notes": ["Within 1.5 eV of the Fermi level the density of states, per eV and atom and averaged over about 0.1 eV, is highest (0.72) at +1.25 eV. Within 1.5 eV of the Fermi level it is lowest (0.46) at −0.90 eV."]}, "run_times": {"this_property": ["Our DFT code, r²SCAN+rVV10 single point with density of states (4 atoms, 8×8×8 k-mesh, 15×15×15 k-mesh for the density of states): 11 s on 4 vCPUs (AMD EPYC)."]}}